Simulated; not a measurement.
{"step": "SiH3SiH* → SiH3* + SiH*", "face": "CsCl-type RuSi(110)", "about": "Part of a network of reactions for the thermal atomic layer deposition of RuSi on itself. The slab was cut from the crystal at rev-vdW-DF2's lattice (a = 2.931 Å), and is 6.3 Å thick, with its lowest 50% of atoms held and Ru and Si outermost. In rev-vdW-DF2 it had the lowest surface energy of 8 endings of 5 low-index faces that aren't polar, each in its smallest cell, at chemical potentials midway between those of the film's equilibria with its two neighbouring solids. In rev-vdW-DF2's tests of this slab with Cl, CO and an adatom, a finer k-mesh than the energies' moved an energy of adsorption by up to 0.03 eV (1.5%), a wider cell (where the site was the same) by 0.02 eV (1.1%), and more held layers by 0.04 eV (2.2%), where the percentages are of those energies' mean size. The film is taken to be this form of the crystal, though it may grow in another, or be amorphous.", "method": "Plane-wave PAW DFT in our DFT code. rev-vdW-DF2 made the structures and vibrations, from starts that learned potentials proposed, and r²SCAN+rVV10, optB88-vdW and RPBE are single points on those structures. optB88-vdW is close kin to rev-vdW-DF2, so their agreement shows little, and RPBE has no dispersion, so it binds large fragments too weakly. A star marks what is adsorbed. Each fragment is alone in its cell on a clean face, where a film that grows is crowded and rough. Energies are electronic, with no zero-point energy unless they say so. The slab is Ru32Si32, with its lowest 32 atoms held, in a cell of 0.97 nm² by 22.5 Å, with a dipole correction. Its k-mesh is 2×2 shifted for structures and 3×3 for energies, which are extrapolated from a Gaussian smearing of 0.2 eV. Each energy had a search for lower electronic states. rev-vdW-DF2's also tested for a magnet, and the other methods have spin only where it found one. Wavenumbers are with the slab held still, so by the reduced mass the stretch of a bond to one of its atoms is too low, by up to about half where that atom is much the lighter. Reactants and products are each at their lowest found, and apart, from runs that aren't among those timed here. Atoms count as bonded within 1.22 times the sum of their covalent radii plus 0.1 Å, and hollows of different stacking aren't told apart.", "search": "The learned potential PET-MAD began 18 scans and 40 guesses with the bonds half made, and refined the lowest, which it also tried at 24 other places. Another learned potential climbed from 32 copies of the lowest tops. DFT tried 1 of the lowest paths, and a lower one may exist. Moves between sites and conformers are taken to be faster than the step. One calculator jumped between all these structures, which is the likely cause of any warning on its trajectory's energy.", "known_errors": ["Against 15 barriers of small molecules on Ru, Rh, Ir and NiAl, derived from measurements (three are those of functionals that match molecular beams, one of them RPBE), the mean absolute error was 0.41 eV (46% of the mean size) in rev-vdW-DF2, 0.50 (55%) in r²SCAN+rVV10, 0.35 (39%) in optB88-vdW and 0.16 (18%) in RPBE. On average rev-vdW-DF2 put the 7 from the gas 0.56 eV (77%) too low, the 5 splittings on the surface 0.29 eV (31%) too low and the 3 recombinations 0.28 eV (22%) too high. In rev-vdW-DF2, 29 differences between them of over 0.2 eV (0.87 on average) were 58% off, and 86% had the right sign. So rev-vdW-DF2 missed our pass mark (0.2 eV and 25%, with differences under 50% off and 85% right in sign). RPBE met it. Trends between faces are barely tested. No measured case had a halogen, a precursor or a large ligand, or was on Mo or a silicide.", "A random 162 steps were searched again on PET-MAD alone, about three times as hard and from another seed. In rev-vdW-DF2 its top was over 0.1 eV lower (about 14% of a typical barrier) in 24, and that much higher in 11. Only 10 of the lower ones were converged saddles that lead to the products, and those were at most 0.5 eV lower.", "As a test of the program alone, VASP made r²SCAN+rVV10 single points on the same structures for 1099 steps of smaller fragments without spin. Its barriers differed from our DFT code's by a mean 0.004 eV (0.6% of their mean size), and by at most 0.03."], "outcome": "The top is a saddle that was converged on DFT's forces, with a negative curvature along its mode. DFT relaxations from its two sides gave the structures before and after it. Those could stop at 0.05 eV/Å, so either may be a shelf and no true minimum. The Si–Si distance is already 3.00 Å in the minimum before this saddle, as such a bond is stretched in the reactant too.", "top_above_the_reactants_eV": {"rev-vdW-DF2": 0.66, "r²SCAN+rVV10": 0.68, "optB88-vdW": 0.63, "RPBE": 0.62, "range": "0.06 eV, 9% of their mean size (0.05 eV without RPBE)"}, "reaction_energy_eV": {"rev-vdW-DF2": 0.12, "r²SCAN+rVV10": 0.17, "optB88-vdW": 0.11, "RPBE": 0.08, "range": "0.09 eV, 75% of their mean size (0.06 eV without RPBE)", "signs": "agree"}, "rates": {"about": "By transition-state theory, at kT/h over the highest in free energy of the top and the two sides, with no tunnelling, diffusion or count of equivalent paths. Where two fragments meet, a constant is per site, and is to be multiplied by both coverages. The adsorbate's atoms vibrate harmonically on a rigid slab, with imaginary modes and those under 50 cm⁻¹ raised to that, which understates the entropy of what is loosely bound.", "°C": [200, 300, 400], "forward": {"rev-vdW-DF2_zero_point_change_to_the_top_eV": -0.03, "rev-vdW-DF2_prefactor_over_the_top_at_300_°C_per_s": "5.5e+12", "log10_rate_constant_per_s": {"rev-vdW-DF2": [6.0, 7.2, 8.1], "r²SCAN+rVV10": [5.7, 7.0, 7.9], "optB88-vdW": [6.3, 7.4, 8.2], "RPBE": [6.4, 7.5, 8.3], "range": [0.7, 0.5, 0.4], "range_without_RPBE": [0.6, 0.4, 0.3]}}, "backward": {"rev-vdW-DF2_zero_point_change_to_the_top_eV": -0.01, "rev-vdW-DF2_prefactor_over_the_top_at_300_°C_per_s": "2.9e+12", "log10_rate_constant_per_s": {"rev-vdW-DF2": [6.8, 7.8, 8.5], "r²SCAN+rVV10": [7.1, 8.0, 8.7], "optB88-vdW": [6.9, 7.9, 8.6], "RPBE": [6.8, 7.8, 8.5], "range": [0.3, 0.2, 0.2], "range_without_RPBE": [0.3, 0.2, 0.2]}}}, "in_rev-vdW-DF2": {"apart": {"SiH3SiH*": "Si to 2 Ru and 1 Si; Si to 2 Ru; H to 1 Ru", "SiH3*": "Si to 2 Ru; H to 1 Ru", "SiH*": "Si to 2 Ru and 1 Si"}, "along_the_path": {"before": {"eV_against_the_top_on_the_structures_mesh": -0.68, "parting_Si1–Si3_Å": 3.0, "bonded": "Si to 2 Ru and 1 Si; Si to 2 Ru; H to 1 Ru"}, "top": {"eV_against_the_top_on_the_structures_mesh": 0.0, "parting_Si1–Si3_Å": 4.07, "bonded": "Si to 1 Ru and 2 Si; Si to 2 Ru; H to 1 Ru"}, "after": {"eV_against_the_top_on_the_structures_mesh": -0.2, "parting_Si1–Si3_Å": 4.79, "bonded": "Si to 2 Ru and 2 Si; Si to 2 Ru; H to 1 Ru"}}, "at_the_top": {"bonds_to_the_slab_Å": {"Si1–Si(s)": [2.31, 2.58], "Si1–Ru(s)": [2.33], "Si3–Ru(s)": [2.42, 2.56], "H4–Ru(s)": [1.74]}, "own_bonds_Å": {"Si1–H2": 1.5, "Si3–H4": 1.72, "Si3–H5": 1.5, "Si3–H6": 1.5}, "bader_charge_e": 0.31, "bader_charges_e": {"Si1": 0.82, "H2": -0.6, "Si3": 1.82, "H4": -0.45, "H5": -0.65, "H6": -0.64}, "work_function_eV": {"clean": 5.14, "with_it": 4.82}, "d_band_centre_of_the_bonded_atoms_when_clean_eV": -1.33, "largest_move_of_a_slab_atom_Å": 0.31, "wavenumbers_cm-1": "58i 102 171 246 296 339 369 417 466 498 604 642 942 1124 1529 2091 2102 2103", "structure_Å": "Si1 0.00 0.00 1.59; H2 -0.35 -0.05 3.05; Si3 -1.02 -3.91 2.02; H4 -2.05 -5.26 1.76; H5 -0.03 -4.62 2.90; H6 -1.97 -3.22 2.95; Si(s) 0.50 1.95 -0.02; Si(s) -1.47 -0.52 -0.11; Ru(s) 1.49 -0.46 -0.13; Ru(s) -1.98 -5.20 0.02; Ru(s) -0.37 -2.78 -0.02"}}, "doubts": ["Some of these results are doubtful; see the notes after them."], "notes_on_the_results": {"doubts": ["SiH3SiH* is 0.37 eV higher in rev-vdW-DF2 in the lowest pose found with no bond past the usual limit."]}, "run_times": ["a search for a fragment's poses with the learned potential PET-MAD (70 atoms): 217 s on 16 vCPUs (AMD EPYC).", "a search for a step's saddles with the learned potential PET-MAD (70 atoms): 607 s on 16 vCPUs (AMD EPYC).", "rev-vdW-DF2 search for a saddle and its ends in our DFT code, with the learned potential PET-MAD choosing the steps, 3 runs (70 atoms): 157 to 389 s each on 16 vCPUs (AMD EPYC).", "rev-vdW-DF2 relaxation of a slab in our DFT code (64 atoms): 22 s on 16 vCPUs (AMD EPYC).", "rev-vdW-DF2 single point on a slab in our DFT code, with a search for lower electronic states, 3 runs (64 to 70 atoms): 13 to 217 s each on 16 vCPUs (AMD EPYC).", "r²SCAN+rVV10 single point on a slab in our DFT code, with a search for lower electronic states, 2 runs (64 to 70 atoms): 57 to 106 s each on 16 vCPUs (AMD EPYC).", "optB88-vdW single point on a slab in our DFT code, with a search for lower electronic states, 2 runs (64 to 70 atoms): 25 to 50 s each on 16 vCPUs (AMD EPYC).", "RPBE single point on a slab in our DFT code, with a search for lower electronic states, 2 runs (64 to 70 atoms): 15 to 30 s each on 16 vCPUs (AMD EPYC).", "searches for saddles and their ends with a learned potential, and not DFT (70 atoms): 23 s on one shared H100.", "rev-vdW-DF2 force constants of an adsorbate by finite differences in our DFT code (70 atoms): 356 s on 16 vCPUs (AMD EPYC)."]}